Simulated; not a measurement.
{"title": "The residual resistivity of Mo5Si3 (W5Si3 type) with Si on sites of Mo, 6.2 for each 100 of all its sites, which is 10% of its Mo sites", "composition, at.%": {"Si": 43.8, "Mo": 56.2}, "the perfect crystal": "Mo5Si3 (W5Si3 type), I4/mcm (140)", "series": ["The residual resistivity of Mo5Si3 (W5Si3 type) with Si on sites of Mo", "The residual resistivity of Mo5Si3 (W5Si3 type) with defects, about 6 for each 100 of all the crystal's sites", "The residual resistivity of silicides with Si on sites of the other element, about 6 for each 100 of all the crystal's sites"], "method": "The Kubo–Greenwood formula, summed by our own script on the levels and velocities of plane-wave PAW DFT in VASP 6.6.1, in r²SCAN, PBEsol and LDA, all on structures that PBEsol relaxed at 400 eV on 2×2×2 k-points. Each method has one self-consistent run on each cell, on 8 other inequivalent k-points, at 400 eV, with a Gaussian smearing of 0.1 eV and the PBE PAW datasets Si and Mo. The runs have no spin, and no moments were tried. A periodic cell conducts perfectly by itself, so each one's conductivity, as a mean over directions, was summed with an added scattering rate η of 0.1 to 0.5 eV (a Lorentzian's half width), and fitted to 1/(ρ + aη) + cη. The result is the cells' mean ρ, and the extrapolation is our own. The atoms are at rest, so it leaves out phonons, as well as grain boundaries, surfaces, spin–orbit coupling and localisation beyond the cell.", "structures found by": "Three supercells of different shapes each had 72 Si and 120 Mo sites. In each, 12 random Mo atoms were replaced by Si. Each cell was shaken and relaxed on the learned potential PET-MAD, and PBEsol then relaxed its atoms and its cell. The disorder is frozen in, and wasn't annealed. We didn't calculate whether the crystal would hold so much, or would hold it in this form, so a real film may instead have other defects, clusters or a second phase.", "our tests": "We compared about 680 of our results with about 3 defects for each 100 sites, in PBEsol, with the dilute limit by another method and program, which they needn't match exactly. In hosts with ample carriers, about 530 defects with no spin gave a median of 0.99 times that limit, with four fifths between 0.78 and 1.22 times, and all between 0.3 and 2.5. Another 70 weak scatterers, whose limit is under 5 µΩ·cm, gave 0.8 to 2.3 times, and 34 that were run with spin 0.2 to 1.9. In semimetals and other hosts with few carriers, 46 gave 0.1 to 3.3 times. That leaves out the cases that we call unresolved and ten whose guests lay in another place, and no larger amount was compared. The functionals share these errors, so their spread is no bound on them.", "lab check": "This method narrowly passed its lab check on crystals. r²SCAN (or PBEsol, for three with moments) was off by a factor of 1.32 on average, where our limit for passing is 1.35, against the measured residual resistivities of 21 crystals with 2 to 26% of vacancies or solutes. It gave 0.6 to 1.3 times the measured value, but 3.5 times for one nitride whose perfect crystal is unstable. It put in the right order all ten pairs that differ only in amount, and whose measured values differ by over 20%. None had interstitials or exchanged atoms, and none was of NiAl, TiN, Ru, Mo, Rh or Ir.", "doubts": ["The perfect crystal should give zero, but gives 19 µΩ·cm in r²SCAN, 21 µΩ·cm in PBEsol and 21 µΩ·cm in LDA, as the fit can take low transitions between a crystal's own bands for scattering. This value may be too high by about as much."], "results": {"r²SCAN": {"the residual resistivity, in µΩ·cm": 138, "the same from each cell alone, µΩ·cm": [141, 131, 141], "the same from η of 0.2 to 0.6 eV, µΩ·cm": 140, "the same for the perfect crystal, which should give zero, µΩ·cm": 18.8, "states at the Fermi level, per eV and atom": 0.56, "the perfect crystal's states there": 0.48}, "PBEsol": {"the residual resistivity, in µΩ·cm": 134, "the same from each cell alone, µΩ·cm": [137, 129, 137], "the same from η of 0.2 to 0.6 eV, µΩ·cm": 136, "the same for the perfect crystal, which should give zero, µΩ·cm": 21.4, "states at the Fermi level, per eV and atom": 0.6, "the perfect crystal's states there": 0.54}, "LDA": {"the residual resistivity, in µΩ·cm": 134, "the same from each cell alone, µΩ·cm": [136, 129, 136], "the same from η of 0.2 to 0.6 eV, µΩ·cm": 135, "the same for the perfect crystal, which should give zero, µΩ·cm": 21.4, "states at the Fermi level, per eV and atom": 0.6, "the perfect crystal's states there": 0.54}}, "the methods' range, as % of their mean": 3, "the resistivity over the number of defects for each 100 of all the sites, µΩ·cm": {"r²SCAN": 22, "PBEsol": 21, "LDA": 21}, "the relaxed cells, in PBEsol": {"density, g/cm³": 7.85, "the perfect crystal's density, g/cm³": 8.35, "swelling over the perfect crystal with as many sites, % by volume (unsure by 0.5 points or more)": 0.0, "the largest principal strain of any cell against the perfect crystal, at equal volumes, % (unsure by up to 2 points)": 0.5, "rms move of the atoms from their sites, Å": 0.14, "shortest and typical distance from an atom of the first element to the nearest of the second, Å": {"Si–Si": [2.38, 2.45], "Si–Mo": [2.37, 2.51], "Mo–Mo": [2.39, 2.72]}}, "the first cell": {"vectors, Å": [[-9.604, -9.596, 0.01], [-9.58, 9.572, -0.001], [0.007, 0.008, -14.651]], "atoms, Å": [["Si", -3.18, -1.62, -9.75], ["Si", -11.19, 3.18, -9.8], ["Si", -3.15, 1.62, -12.13], ["Si", -11.21, 6.4, -12.21], ["Si", -14.39, 4.74, -8.56], ["Si", -14.37, 4.75, -10.98], ["Si", -7.96, 3.21, -7.35], ["Si", -6.5, -1.63, -7.29], ["Si", -7.96, 6.41, -9.75], ["Si", -6.37, 1.66, -9.76], ["Si", -9.58, -0.11, -6.1], ["Si", -9.55, -0.03, -8.53], ["Si", -12.75, -1.66, -9.72], ["Si", -11.19, -6.48, -9.86], ["Si", -12.71, 1.62, -12.1], ["Si", -11.16, -3.1, -12.36], ["Si", -14.2, -4.77, -8.53], ["Si", -14.37, -4.76, -10.98], ["Si", -11.89, -4.11, -9.96], ["Si", -3.24, -1.73, -4.83], ["Si", -11.18, 3.09, -4.86], ["Si", -3.22, 1.69, -7.42], ["Si", -11.22, 6.44, -7.32], ["Si", -14.35, 4.75, -3.66], ["Si", -14.38, 4.75, -6.11], ["Si", -8.02, -6.4, -7.21], ["Si", -16.01, -1.6, -7.31], ["Si", -7.98, -3.11, -9.88], ["Si", -15.97, 1.66, -9.76], ["Si", -9.62, -9.54, -6.08], ["Si", -9.59, -9.56, -8.52], ["Si", -11.9, -5.49, -7.06], ["Si", -7.3, -5.42, -9.75], ["Si", -7.93, 3.14, -2.52], ["Si", -6.45, -1.69, -2.55], ["Si", -7.99, 6.38, -4.89], ["Si", -6.4, 1.63, -4.97], ["Si", -9.45, 0.1, -1.23], ["Si", -9.62, 0.14, -3.62], ["Si", -2.53, 0.57, -4.91], ["Si", -7.15, 0.62, -2.42], ["Si", -12.76, -1.75, -4.83], ["Si", -11.16, -6.52, -4.78], ["Si", -12.76, 1.61, -7.38], ["Si", -11.28, -3.15, -7.4], ["Si", -4.79, 4.73, -3.64], ["Si", -14.36, -4.84, -6.09], ["Si", -10.26, -2.44, -4.77], ["Si", -8.91, -2.52, -7.5], ["Si", -3.09, -1.57, -0.04], ["Si", -11.3, 3.2, -14.65], ["Si", -3.19, 1.6, -2.43], ["Si", -11.24, 6.41, -2.45], ["Si", -4.83, -4.79, -13.43], ["Si", -14.39, 4.76, -1.21], ["Si", -5.4, -2.34, 0.0], ["Si", -8.0, -6.43, -2.44], ["Si", -15.99, -1.63, -2.42], ["Si", -7.92, -3.18, -4.77], ["Si", -15.98, 1.57, -4.87], ["Si", -0.03, 0.01, -1.22], ["Si", -9.63, -9.54, -3.67], ["Si", -12.03, 0.57, -4.88], ["Si", -7.91, 3.19, -12.13], ["Si", -6.41, -1.65, -12.12], ["Si", -7.97, 6.39, 0.0], ["Si", -6.57, 1.58, -14.52], ["Si", -9.6, -0.01, -11.0], ["Si", -9.48, 0.07, -13.44], ["Si", -9.02, 2.49, -0.02], ["Si", -4.21, 2.26, -14.65], ["Si", -12.79, -1.7, -0.04], ["Si", -11.29, -6.39, -14.59], ["Si", -12.78, 1.63, -2.47], ["Si", -11.25, -3.16, -2.32], ["Si", -4.78, 4.77, -13.45], ["Si", -4.79, 4.74, -1.21], ["Si", -8.01, -6.44, -12.3], ["Si", -15.99, -1.6, -12.21], ["Si", -7.9, -3.19, -14.64], ["Si", -16.0, 1.59, -14.64], ["Si", -9.58, -9.56, -10.97], ["Si", -9.6, -9.57, -13.41], ["Si", -12.04, 0.61, -0.02], ["Mo", -7.43, -0.65, -9.78], ["Mo", -6.94, 5.55, -12.23], ["Mo", -4.13, -2.66, -12.3], ["Mo", -10.3, 7.44, -9.76], ["Mo", -8.85, 7.44, -12.19], ["Mo", -2.14, -0.73, -12.2], ["Mo", -12.22, 5.54, -9.77], ["Mo", -5.55, -2.64, -9.73], ["Mo", -9.57, 4.8, -10.98], ["Mo", -4.77, 0.0, -10.96], ["Mo", -12.19, 4.04, -7.31], ["Mo", -2.13, 0.7, -9.75], ["Mo", -8.85, 2.18, -9.75], ["Mo", -5.52, 2.67, -7.35], ["Mo", -4.06, 2.67, -9.8], ["Mo", -6.89, 4.1, -9.75], ["Mo", -7.44, 0.73, -7.34], ["Mo", -10.28, 2.13, -7.35], ["Mo", -4.81, -0.02, -8.55], ["Mo", -9.6, 4.8, -8.54], ["Mo", -17.0, -0.73, -9.76], ["Mo", -6.93, -4.18, -12.08], ["Mo", -13.67, -2.64, -12.2], ["Mo", -10.28, -2.13, -9.72], ["Mo", -8.82, -2.13, -12.29], ["Mo", -11.7, -0.66, -12.33], ["Mo", -15.09, -2.65, -9.74], ["Mo", -9.58, -4.78, -11.04], ["Mo", -14.36, -0.02, -10.97], ["Mo", -7.49, -0.62, -4.72], ["Mo", -6.9, 5.54, -7.33], ["Mo", -4.09, -2.65, -7.34], ["Mo", -10.34, 7.43, -4.88], ["Mo", -8.86, 7.44, -7.32], ["Mo", -2.16, -0.63, -7.2], ["Mo", -12.21, 5.44, -4.89], ["Mo", -5.54, -2.68, -4.96], ["Mo", -9.6, 4.8, -6.11], ["Mo", -4.81, -0.02, -6.12], ["Mo", -11.7, 0.7, -9.76], ["Mo", -8.82, -7.41, -9.76], ["Mo", -15.1, 2.61, -7.31], ["Mo", -13.64, 2.63, -9.76], ["Mo", -17.01, 0.74, -7.32], ["Mo", -10.36, -7.41, -7.31], ["Mo", -14.38, -0.01, -8.54], ["Mo", -9.66, -4.84, -8.57], ["Mo", -12.24, 4.03, -2.42], ["Mo", -8.89, 2.16, -4.99], ["Mo", -5.5, 2.6, -2.3], ["Mo", -4.02, 2.61, -4.89], ["Mo", -6.93, 4.06, -4.87], ["Mo", -10.2, 2.22, -2.31], ["Mo", -4.81, -0.01, -3.67], ["Mo", -9.59, 4.78, -3.66], ["Mo", -17.06, -0.77, -4.87], ["Mo", -6.94, -4.13, -7.45], ["Mo", -13.69, -2.63, -7.23], ["Mo", -11.73, -0.67, -7.27], ["Mo", -12.22, -4.18, -4.89], ["Mo", -15.15, -2.66, -4.86], ["Mo", -9.58, -4.69, -6.07], ["Mo", -14.37, -0.02, -6.09], ["Mo", -7.41, -0.75, -0.07], ["Mo", -6.96, 5.53, -2.43], ["Mo", -4.16, -2.67, -2.33], ["Mo", -10.27, 7.45, 0.0], ["Mo", -8.86, 7.44, -2.47], ["Mo", -2.15, -0.66, -2.56], ["Mo", -12.22, 5.56, -14.65], ["Mo", -9.6, 4.82, -1.23], ["Mo", -4.8, -0.04, -1.21], ["Mo", -12.24, -5.55, -2.43], ["Mo", -8.85, -7.44, -4.87], ["Mo", -15.14, 2.59, -2.46], ["Mo", -13.6, 2.57, -4.88], ["Mo", -6.92, -5.53, -4.85], ["Mo", -17.03, 0.69, -2.42], ["Mo", -10.33, -7.43, -2.37], ["Mo", -14.38, -0.04, -3.65], ["Mo", -9.63, -4.79, -3.61], ["Mo", -12.23, 4.05, -12.24], ["Mo", -2.17, 0.77, -14.63], ["Mo", -5.46, 2.65, -12.33], ["Mo", -7.0, 4.01, -0.02], ["Mo", -7.39, 0.69, -12.09], ["Mo", -10.18, 2.15, -12.27], ["Mo", -4.78, -0.03, -13.39], ["Mo", -9.58, 4.79, -13.42], ["Mo", -17.02, -0.74, -14.64], ["Mo", -6.94, -4.14, -2.44], ["Mo", -13.67, -2.68, -2.46], ["Mo", -10.31, -2.09, -0.02], ["Mo", -8.91, -2.14, -2.47], ["Mo", -11.68, -0.6, -2.38], ["Mo", -12.27, -4.1, -0.01], ["Mo", -15.14, -2.67, 0.01], ["Mo", -9.59, -4.8, -1.2], ["Mo", -14.38, -0.01, -1.21], ["Mo", -12.25, -5.42, -12.13], ["Mo", -8.89, -7.43, -14.64], ["Mo", -15.08, 2.6, -12.2], ["Mo", -13.67, 2.59, -14.64], ["Mo", -6.94, -5.55, -0.02], ["Mo", -17.0, 0.73, -12.19], ["Mo", -10.35, -7.43, -12.22], ["Mo", -14.34, 0.01, -13.41], ["Mo", -9.58, -4.79, -13.46]]}, "run_times": ["relaxations with the learned potential PET-MAD, and not DFT, 4 runs (192 atoms): 45 to 73 s each on 4 vCPUs (AMD EPYC).", "PBEsol relaxation, in VASP, 4 runs (192 atoms): 1,036 to 2,274 s each on 32 vCPUs (AMD EPYC, Intel Xeon).", "r²SCAN single point with optical matrix elements, in VASP, 6 runs (192 atoms): 1,430 to 3,422 s each on 32 vCPUs (AMD EPYC).", "PBEsol single point with optical matrix elements, in VASP, 6 runs (192 atoms): 1,063 to 2,010 s each on 32 vCPUs (AMD EPYC).", "LDA single point with optical matrix elements, in VASP, 6 runs (192 atoms): 986 to 1,887 s each on 32 vCPUs (AMD EPYC, Intel Xeon)."]}